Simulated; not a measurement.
{"formula": "Ca6GaSn2", "space_group": "P-62m", "property": "plasma frequency and Fermi velocity", "method": {"name": "r²SCAN", "program": "The DFT code and BoltzTraP2 26.3.1", "known_error": "In our tests on 28 metals, its plasma frequencies missed the measured ones by 13% in the median and were mostly too high, most of all in the magnets Fe and FeSn, at 1.7 and 2.6 times the measured."}, "notes": ["BoltzTraP2 interpolated the bands from 450 irreducible k-points. The sums over the Fermi surface are at 300 K, without spin–orbit coupling. The plasma frequency is Drude's, unscreened. All electrons are taken to have one mean free path λ, which isn't calculated. Correlations that make electrons heavier are left out."], "caution": "Some of these results are doubtful; see the notes after them.", "values": {"plasma_frequency_eV": 2.58, "rms_fermi_velocity_1e5_m_per_s": 5.26, "resistivity_times_mean_free_path_1e-16_ohm_m2": 40.3, "lowest_plasma_frequency_eV": 0.31, "highest_plasma_frequency_eV": 4.44, "resistivity_times_mean_free_path_along_best_axis_1e-16_ohm_m2": 13.6, "resistivity_times_mean_free_path_along_worst_axis_1e-16_ohm_m2": null}, "structure": {"cell": {"a": 8.495, "c": 4.513}, "sites": [["Ca", "3f", 0.4094, 0, 0], ["Ca", "3g", 0.7487, 0, 0.5], ["Ga", "1a", 0, 0, 0], ["Sn", "2d", "1/3", "2/3", 0.5]], "relaxed_in": "r²SCAN", "starting_structure": "a calculated one from the Alexandria database"}, "ground_state": {"method": "r²SCAN", "program": "dft", "energy_above_hull_meV_per_atom": 41, "magnetic_order": "none"}, "notes_on_the_results": {"notes": ["The plasma frequency is 0.31 eV in the ab plane and 4.44 along c, with a root mean square of 2.58. On their own k-mesh, these sums have 0.29 states per eV and atom at the Fermi level.", "The resistivity times λ is 2400 × 10⁻¹⁶ Ω m² in the ab plane and 13.6 along c, with a harmonic mean of 40.3. A product of over 999 isn't given as a value, since it is only rough, and the k-mesh's noise can make it far too low.", "Its free electrons move almost only along one direction. Such a metal often opens a gap by a Peierls distortion, which needs a larger cell or less symmetry than the relaxation allows."]}, "run_times": {"this_property": ["r²SCAN single point with band energies (9 atoms, 225 k-points, bands at 42 k-points): 24 s on 4 vCPUs (AMD EPYC).", "r²SCAN single point with band energies, 6 runs (9 atoms, 225 k-points): from 11 s (bands at 176 k-points) to 24 s (bands at 320 k-points) on 16 vCPUs (AMD EPYC), summing to 1.8 min.", "BoltzTraP2, band interpolation and Boltzmann transport, 4 runs (9 atoms, 7 bands): from 2 s (42 irreducible k-points) to 4 s (450 irreducible k-points) on 4 vCPUs (AMD EPYC), summing to 12 s.", "Together these used 31 vCPU-minutes."]}}